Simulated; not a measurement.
{"formula": "Rb6AuI3Br2", "space_group": "C2/m", "property": "phonon spectrum", "method": {"name": "harmonic phonons by finite displacements in r²SCAN+rVV10", "program": "The DFT code for the forces and phonopy 4.13 for the interpolation, with our own scripts for the force constants and sums", "known_error": "In our tests of r²SCAN on insulators without moments, the highest optical frequency at Γ, without any longitudinal shift, was typically 1.3% from the measured one (91 crystals) and the entropy at 298 K 1.2% (62), with nine in ten within about 6 and 4%, but one soft polar mode was 30% too low."}, "notes": ["The force constants are from frozen waves at 6 distinct wavevectors, on a superlattice that is at least 10 Å across.", "The LO–TO splitting is from Born charges and ε∞ found by perturbation theory with r²SCAN.", "The optical frequencies at Γ are without the shift of the longitudinal modes.", "The sums over the modes are given whether or not the crystal survives to each temperature, and leave out anharmonicity and thermal expansion.", "An instability between the calculated wavevectors could be missed, as could a weak one to a uniform strain.", "The Debye temperature is that of a Debye spectrum with the same mean frequency, and can lie far from the usual one, which rests on the sound waves.", "The dispersion's lines are in the reciprocal axes of the conventional cell, and run from Γ up to the wave that doubles the primitive cell. A point with * is interpolated, which is least sure for the lowest branches, and can make a real mode imaginary. At ζ = 0 the longitudinal modes have their shift for that direction.", "Wavevectors q are in the reciprocal axes of the conventional cell.", "The values leave out spin–orbit coupling.", "The remaining notes are on the crystal's structure and ground state.", "In our tests on compounds of Rh, Ir, Pd, Pt or Au with oxygen or a halogen, the gap in r²SCAN+rVV10 was typically 30 to 50% narrower than HSE06's, which may itself be too wide.", "With spin–orbit coupling a gap in r²SCAN+rVV10 is usually too narrow, so it needn't be nearer the real one than the gap without."], "values": {"has_imaginary_modes": false, "highest_frequency_cm-1": 114, "optical_frequencies_at_gamma_cm-1": [19, 20, 23, 23, 34, 38, 48, 51, 52, 63, 63, 66, 66, 66, 67, 67, 70, 74, 74, 79, 81, 82, 82, 84, 84, 87, 89, 89, 90, 90, 92, 92, 95], "highest_longitudinal_frequency_at_gamma_cm-1": 114, "frequencies_at_zone_boundary_cm-1": {"q = (1, 0, 0)": [12, 12, 13, 13, 24, 24, 32, 38, 41, 47, 48, 48, 51, 62, 63, 63, 66, 66, 67, 67, 71, 73, 80, 82, 82, 84, 87, 90, 90, 90, 91, 92, 93, 93, 100, 106], "q = (0, 0, 1/2)": [18, 19, 30, 33, 33, 35, 37, 38, 41, 41, 44, 44, 47, 49, 51, 53, 65, 68, 72, 73, 76, 79, 80, 80, 81, 83, 84, 87, 87, 89, 89, 91, 93, 96, 105, 111], "q = (1/2, 1/2, 0)": [22, 23, 27, 34, 34, 37, 38, 44, 44, 45, 49, 53, 55, 63, 64, 64, 66, 67, 67, 67, 72, 73, 78, 80, 80, 85, 86, 86, 89, 91, 91, 92, 92, 93, 93, 95], "q = (1/2, 1/2, 1/2)": [26, 31, 35, 35, 37, 40, 41, 43, 44, 45, 48, 51, 55, 55, 58, 60, 61, 66, 73, 74, 77, 80, 80, 82, 82, 83, 84, 87, 88, 89, 89, 90, 90, 91, 92, 92], "q = (1, 0, 1/2)": [30, 32, 33, 34, 34, 35, 36, 40, 40, 41, 42, 44, 44, 45, 50, 53, 53, 62, 72, 72, 78, 78, 79, 79, 80, 81, 84, 87, 87, 89, 90, 92, 99, 104, 106, 107]}, "dispersion_cm-1": {"(ζ, 0, 0)": {"ζ = 0": [0, 0, 0, 19, 20, 23, 23, 34, 38, 48, 51, 52, 63, 63, 66, 66, 67, 67, 67, 70, 74, 74, 80, 81, 82, 82, 84, 84, 89, 89, 90, 91, 91, 92, 95, 114], "ζ = 1/2*": [7, 7, 17, 18, 23, 24, 24, 29, 44, 48, 48, 51, 57, 63, 63, 64, 66, 66, 67, 71, 72, 73, 76, 82, 84, 85, 85, 88, 90, 90, 90, 91, 91, 93, 95, 111], "ζ = 1": [12, 12, 13, 13, 24, 24, 32, 38, 41, 47, 48, 48, 51, 62, 63, 63, 66, 66, 67, 67, 71, 73, 80, 82, 82, 84, 87, 90, 90, 90, 91, 92, 93, 93, 100, 106]}, "(0, ζ, 0)": {"ζ = 0": [0, 0, 0, 19, 20, 23, 23, 34, 38, 48, 51, 52, 63, 63, 66, 66, 66, 67, 67, 70, 74, 74, 79, 81, 82, 84, 84, 85, 87, 89, 89, 91, 92, 92, 95, 113], "ζ = 1/2*": [24, 25, 27, 33, 34, 36, 36, 44, 44, 45, 49, 52, 57, 63, 64, 64, 67, 67, 67, 72, 73, 73, 75, 76, 82, 86, 86, 88, 89, 90, 91, 92, 92, 92, 94, 94], "ζ = 1": [12, 12, 13, 13, 24, 24, 32, 38, 41, 47, 48, 48, 51, 62, 63, 63, 66, 66, 67, 67, 71, 73, 80, 82, 82, 84, 87, 90, 90, 90, 91, 92, 93, 93, 100, 106]}, "(0, 0, ζ)": {"ζ = 0": [0, 0, 0, 19, 20, 23, 23, 34, 38, 48, 51, 52, 63, 63, 66, 66, 67, 67, 67, 70, 74, 74, 79, 81, 82, 82, 84, 86, 87, 89, 90, 91, 91, 92, 95, 114], "ζ = 1/4*": [9, 17, 19, 25, 27, 28, 28, 32, 43, 43, 48, 51, 52, 54, 60, 65, 67, 69, 70, 73, 74, 75, 78, 80, 82, 82, 84, 88, 88, 89, 89, 90, 92, 94, 100, 113], "ζ = 1/2": [18, 19, 30, 33, 33, 35, 37, 38, 41, 41, 44, 44, 47, 49, 51, 53, 65, 68, 72, 73, 76, 79, 80, 80, 81, 83, 84, 87, 87, 89, 89, 91, 93, 96, 105, 111]}}, "density_of_states": {"bin_width_cm-1": 10, "percent_of_modes": [0, 2, 8, 11, 13, 8, 10, 14, 19, 13, 2, 0]}, "mean_frequency_cm-1": 64, "mean_frequency_by_element_cm-1": {"Rb": 70, "Au": 39, "I": 57, "Br": 71}, "debye_temperature_of_the_mean_frequency_K": 124, "widest_gap_cm-1": 0, "zero_point_energy_meV_per_atom": 12.0, "vibrational_free_energy_meV_per_atom": {"50 K": 9, "100 K": -3, "200 K": -44, "298 K": -97, "600 K": -303, "1000 K": -638}, "vibrational_entropy_J_per_K_mol_atoms": {"50 K": 15.3, "100 K": 30.0, "200 K": 46.6, "298 K": 56.4, "600 K": 73.8, "1000 K": 86.5}, "isochoric_heat_capacity_J_per_K_mol_atoms": {"50 K": 18.6, "100 K": 23.0, "200 K": 24.4, "298 K": 24.7, "600 K": 24.9, "1000 K": 24.9}, "isochoric_specific_heat_at_298_K_J_per_g_K": 0.237, "mean_on_site_force_constant_N_per_m": {"Rb": 27, "Au": 21, "I": 28, "Br": 26}, "rms_displacement_along_one_axis_at_298_K_Å": {"Rb": 0.184, "Au": 0.199, "I": 0.185, "Br": 0.181}, "rms_displacement_along_one_axis_at_0_K_Å": {"Rb": 0.058, "Au": 0.051, "I": 0.053, "Br": 0.059}, "rms_displacement_by_axis_at_298_K_Å": {"Rb": {"a": 0.184, "b": 0.183, "c": 0.184}, "Au": {"a": 0.2, "b": 0.2, "c": 0.2}, "I": {"a": 0.185, "b": 0.186, "c": 0.185}, "Br": {"a": 0.182, "b": 0.18, "c": 0.183}}}, "structure": {"cell": {"a": 21.8, "b": 5, "c": 10.011, "beta": 103.18}, "sites": [["Rb", "4i", 0.1635, 0, 0.0947], ["Rb", "4i", 0.1706, 0, 0.5742], ["Rb", "4i", 0.4955, 0, 0.758], ["Au", "2a", 0, 0, 0], ["I", "2c", 0, 0, 0.5], ["I", "4i", 0.334, 0, 0.1659], ["Br", "4i", 0.333, 0, 0.6656]], "relaxed_in": "r²SCAN+rVV10", "starting_structure": "a calculated one from the Alexandria database"}, "ground_state": {"method": "r²SCAN+rVV10", "program": "dft", "energy_above_hull_meV_per_atom": 25, "magnetic_order": "none"}, "notes_on_the_results": {"notes": ["The zone's boundary is listed only where a wave doubles the cell. The softest mode there has 35% of its kinetic energy on Rb, 34% on Au and 26% on I, and moves the atoms mostly along c.", "The spectrum has no gap wider than 6 cm⁻¹."]}, "run_times": {"this_property": ["r²SCAN+rVV10 single point (12 atoms, 48 k-points): 37 s on 4 vCPUs (Intel Xeon).", "r²SCAN+rVV10 single point, 105 runs: from 8 s (12 atoms, 48 k-points) to 2.4 min (24 atoms, 24 k-points) on 16 vCPUs, summing to 62 min.", "r²SCAN DFPT permittivity and Born charges with their ground state (12 atoms, 25 k-points, further k-points of its own for the field's response): 37 s on 16 vCPUs (Intel Xeon).", "phonopy, phonon spectrum and thermal properties from given force constants (12 atoms): 4 s on 4 vCPUs (AMD EPYC).", "phonopy, phonon density of states from given force constants (12 atoms): 2 s on 4 vCPUs (AMD EPYC).", "phonopy, phonon dispersion from given force constants (12 atoms): 1 s on 4 vCPUs (AMD EPYC).", "Together these used 17 vCPU-hours."]}}